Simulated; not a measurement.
{"formula": "Sc6SnAs3P2", "space_group": "C2/m", "property": "optical response and colour of a metal", "method": {"name": "r²SCAN", "program": "dft", "known_error": "In our tests on 21 metals, its reflectance near 633 nm missed the measured one by 4 percentage points in the median, but by 19 to 28 in copper, TiN and AuAl₂, and in an earlier test by 38 in VN."}, "notes": ["The spectrum is that of independent particles, without local fields or spin–orbit coupling. The free electrons' damping isn't calculated, but taken as 0.1 eV. The transitions between bands are smeared by 0.1 eV, and their lifetimes, which would smooth peaks and dips, are left out.", "A reflectance is a flat surface's at normal incidence, and the colour is that of its mirror reflection in daylight. They and ε are means over polarisations. The film is free-standing and has that mean ε, and the sunlight is AM1.5G. The sphere is far smaller than the wavelength, and a value for a range is a mean over photon energy.", "The lowest plasmon is taken as the first energy at which ε₁ rises through zero with an ε₂ under 2, or under 5 if that zero is sharp. The strongest peak of energy loss can lie far higher. Over 8 eV ε₁ often grazes zero, so the plasmon can be many eV wide, and another zero could have counted. Its energy hasn't been tested against measurement."], "values": {"unscreened_plasma_energy_of_free_electrons_eV": 2.87, "least_unscreened_plasma_energy_over_polarisations_eV": 2.26, "polarisation_of_plasmon_and_onset": "in the direction in which the crystal conducts best", "lowest_plasmon_eV": 16.9, "interband_onset_eV": null, "reflectance_percent": {"450 nm": 41, "550 nm": 42, "633 nm": 41, "650 nm": 41}, "permittivity_at_633_nm": {"ε1": 8.1, "ε2": 13}, "interband_ε2": {"0.5 eV": 20, "0.75 eV": 16, "1 eV": 14, "1.25 eV": 15, "1.5 eV": 14, "2 eV": 13, "3 eV": 12, "5 eV": 8.0}, "colour_CIELAB": {"L*": 71, "a*": -1, "b*": 1, "C*": 2}, "sunlight_absorbed_by_an_opaque_piece_percent": 56, "daylight_through_a_10_nm_film_percent": 31, "width_of_hyperbolic_range_eV": 0.0, "absorption_of_a_small_sphere_in_water_um2_per_um3": {"400 to 700 nm": 14, "700 to 1350 nm": 6.6}, "mean_interband_ε2_from_800_to_2500_nm": 15}, "structure": {"cell": {"a": 16.845, "b": 3.84, "c": 7.858, "beta": 102.16}, "sites": [["Sc", "4i", 0.1699, 0, 0.5812], ["Sc", "4i", 0.1754, 0, 0.0985], ["Sc", "4i", 0.4946, 0, 0.728], ["Sn", "2a", 0, 0, 0], ["As", "2c", 0, 0, 0.5], ["As", "4i", 0.337, 0, 0.1657], ["P", "4i", 0.3311, 0, 0.6617]], "relaxed_in": "r²SCAN", "starting_structure": "a calculated one from the Alexandria database"}, "ground_state": {"method": "r²SCAN", "program": "dft", "energy_above_hull_meV_per_atom": 77, "magnetic_order": "none"}, "notes_on_the_results": {"notes": ["The free electrons' plasma energy is 2.87 eV (3.4 along b, 2.9 at 9° from a and 2.3 nearly perpendicular to the ab plane). The plasmon is given for light polarised in the direction in which the crystal conducts best. That polarisation's ε₁ first rises through zero at 0.94 eV, but with an ε₂ of 14 that is too damped to count as a plasmon. The lowest zero that is sharp, or has little loss, is the plasmon at 16.90 eV.", "Up to 8 eV, the mean ε₂ of the transitions between bands has a local peak of 6.8 at 7.0 eV. For light polarised in the direction in which the crystal conducts best, the ε₂ of the transitions between bands is already over 1 at 0.3 eV, the lowest energy that is looked at, so no onset is given. A clear window, in which it stays under 1 just above the plasmon, is looked for only where the plasmon lies under 5 eV.", "At 633 nm, depending on the polarisation, the reflectance runs from 40 to 43%, a contrast of 3 points.", "The absorption of a small sphere of it in water has no strong, clear peak between 0.5 and 5 eV, but rises to 61 μm² per μm³ by 5 eV. The sphere's plasmon needs ε₁ near −3.5 and a small ε₂.", "From 4.22 eV to 4.65 eV, ε₁ is negative for one polarisation and positive for another, and that is the widest of several such stretches. But to count as hyperbolic it has to be larger in size than ε₂ in both, and no such range is 0.05 eV wide. Within that stretch it comes nearest at 4.40 eV, where ε is −0.52 + 9.4i along b and 0.61 + 9.8i at 36° from a."]}, "run_times": {"this_property": ["r²SCAN single point with independent-particle optics (12 atoms, 270 k-points, 170 bands, k·p interpolation between the k-points): 40 s on 16 vCPUs (AMD EPYC)."]}}